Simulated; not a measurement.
{"formula": "Li2DyIO6", "space_group": "R-3", "property": "band gap", "method": {"name": "HSE06, without phonons or spin–orbit coupling, but for the values that name the coupling", "program": "our DFT code", "known_error": "In our tests on crystals other than halides to which it gave 4 to 6 eV, HSE06 missed 14 measured band gaps by 0.4 eV on average, nearly always too narrow, and 28 edges of absorption by as much, either way."}, "notes": ["Real 4f levels can lie within the gap, and absorb light below it.", "Coordinates of k are in the reciprocal axes of the conventional cell.", "The remaining notes are on the crystal's structure and ground state.", "Dy is calculated as trivalent, with its 4f electrons held in the core, so their moment and levels are left out. Its PAW file is pslibrary's, regenerated with an added f projector that was set by agreement with VASP.", "The ground state's values with spin–orbit coupling are our DFT code's without it, plus the changes that VASP finds in r²SCAN, since our DFT code can't add it with our PAW files that hold 4f electrons in the core."], "caution": "Some of these results are doubtful; see the notes after them.", "values": {"band_gap_eV": 4.9, "gap_type": "indirect", "valence_top_at": "zone-boundary point k = (0.5, 0, 0.5)", "conduction_bottom_at": "zone-boundary point k = (0, 0.5, 1)", "least_direct_gap_eV": 5.11, "least_direct_gap_at": "zone-boundary point k = (0, 0.5, 1)", "band_gap_with_spin_orbit_eV": 4.9, "least_direct_gap_with_spin_orbit_eV": 5.11}, "structure": {"cell": {"a": 5.138, "c": 15.142}, "sites": [["Li", "6c", 0, 0, 0.1995], ["Dy", "3a", 0, 0, 0], ["I", "3b", 0, 0, 0.5], ["O", "18f", 0.0225, 0.3769, 0.2369]], "relaxed_in": "r²SCAN", "starting_structure": "a calculated one from the Alexandria database"}, "ground_state": {"method": "r²SCAN", "program": "our DFT code", "energy_above_hull_meV_per_atom": 0, "band_gap_eV": 3.69, "band_gap_with_spin_orbit_eV": 3.69, "magnetic_order_without_4f_moments": "none"}, "notes_on_the_results": {"notes": ["Spin–orbit coupling doesn't change the gap in VASP's r²SCAN on this structure, and so is taken not to change HSE06's. That is only an estimate. The least direct gap with it is estimated in the same way. The coupling can't be added in our DFT code, since our PAW files with 4f electrons in the core are only scalar-relativistic."]}, "run_times": {"this_property": ["Our DFT code, HSE06 single point with band energies (10 atoms, 4×4×4 k-mesh, bands at 1 k-point): 20 s on 16 vCPUs (Intel Xeon)."]}}